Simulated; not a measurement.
{"formula": "MgIrPdIn", "space_group": "F-43m", "property": "optical response and colour of a metal", "method": {"name": "r²SCAN", "program": "dft", "known_error": "In our tests on 21 metals, its reflectance near 633 nm missed the measured one by 4 percentage points in the median, but by 19 to 28 in copper, TiN and AuAl₂, and in an earlier test by 38 in VN."}, "notes": ["The spectrum is that of independent particles, without local fields or spin–orbit coupling. The free electrons' damping isn't calculated, but taken as 0.1 eV. The transitions between bands are smeared by 0.1 eV, and their lifetimes, which would smooth peaks and dips, are left out.", "A reflectance is a flat surface's at normal incidence, and the colour is that of its mirror reflection in daylight. They and ε are means over polarisations. The film is free-standing and has that mean ε, and the sunlight is AM1.5G. The sphere is far smaller than the wavelength, and a value for a range is a mean over photon energy.", "The lowest plasmon is taken as the first energy at which ε₁ rises through zero with an ε₂ under 2, or under 5 if that zero is sharp. The strongest peak of energy loss can lie far higher. Over 8 eV ε₁ often grazes zero, so the plasmon can be many eV wide, and another zero could have counted. Its energy hasn't been tested against measurement."], "structure": {"cell": {"a": 6.366}, "sites": [["Mg", "4a", 0, 0, 0], ["Ir", "4c", 0.25, 0.25, 0.25], ["Pd", "4d", 0.75, 0.75, 0.75], ["In", "4b", 0.5, 0.5, 0.5]], "relaxed_in": "r²SCAN", "starting_structure": "a calculated one from the Alexandria database"}, "values": {"unscreened_plasma_energy_of_free_electrons_eV": 5.98, "lowest_plasmon_eV": 14.88, "interband_onset_eV": null, "reflectance_percent": {"450 nm": 49, "550 nm": 57, "633 nm": 58, "650 nm": 59}, "permittivity_at_633_nm": {"ε1": -6.0, "ε2": 14}, "interband_ε2": {"0.5 eV": 54, "0.75 eV": 36, "1 eV": 25, "1.25 eV": 18, "1.5 eV": 15, "2 eV": 13, "3 eV": 7.8, "5 eV": 6.2}, "plasmonic_quality_−ε1/ε2_at_633_nm": 0.43, "colour_CIELAB": {"L*": 80, "a*": -1, "b*": 7, "C*": 7}, "sunlight_absorbed_by_an_opaque_piece_percent": 35, "daylight_through_a_10_nm_film_percent": 34, "absorption_of_a_small_sphere_in_water_um2_per_um3": {"400 to 700 nm": 25, "700 to 1350 nm": 5.7}, "mean_interband_ε2_from_800_to_2500_nm": 27}, "ground_state": {"method": "r²SCAN", "program": "dft", "energy_above_hull_meV_per_atom": 17, "magnetic_order": "none"}, "notes_on_the_results": {"notes": ["The mean ε₁ first rises through zero at 3.99 eV, but with an ε₂ of 6.3 that is too damped to count as a plasmon. The lowest zero that is sharp, or has little loss, is the plasmon at 14.88 eV.", "The mean ε₂ of the transitions between bands is already over 1 at 0.3 eV, the lowest energy that is looked at, so no onset is given. A clear window, in which it stays under 1 just above the plasmon, is looked for only where the plasmon lies under 5 eV.", "The absorption of a small sphere of it in water has no strong, clear peak between 0.5 and 5 eV, but rises to 65 μm² per μm³ by 5 eV. The sphere's plasmon needs ε₁ near −3.5 and a small ε₂."]}, "run_times": {"this_property": ["r²SCAN single point with independent-particle optics (4 atoms, 1,024 k-points, 62 bands, k·p interpolation between the k-points): 35 s on 4 vCPUs (AMD EPYC)."]}}